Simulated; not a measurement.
{"formula": "Sn2WO5", "space_group": "P2_1/c", "property": "surface energy and band edges", "of": {"face": "(1 0 0)", "termination": "O, with Sn at 0.31 Å beneath it as cut"}, "method": {"name": "r²SCAN+rVV10 on a slab, with HSE06 for the band edges that are marked so", "program": "dft", "known_error": "In our tests on ten faces, ionisation energies were on average 0.4 eV off in HSE06 and 0.8 in r²SCAN, and up to 1.1 and 1.7 too low (MgO), and seven faces' affinities 0.3 and 0.4 eV off on average, and up to 0.9 and 1.2; the surface energy is untested."}, "notes": ["The cut breaks 5.5 Sn–O (2.29 to 2.33 Å) bonds per nm², for the two new faces together.", "The slab is bare and stoichiometric. A learned potential (PET-OMat) chose its cut and starting positions, from which r²SCAN+rVV10 relaxed it, with its middle held. A reconstruction may have been missed.", "The values leave out spin–orbit coupling.", "The remaining notes are on the crystal's structure and ground state.", "The gap in r²SCAN+rVV10 is typically 20 to 30% too narrow, by our tests."], "values": {"surface_energy_J_per_m2": 0.27, "ionisation_energy_eV": 5.85, "electron_affinity_eV": 3.64, "ionisation_energy_hse06_eV": 6.13, "electron_affinity_hse06_eV": 3.27, "gap_at_face_eV": 2.21, "tensile_surface_stress_averaged_over_directions_N_per_m": 0.3, "outer_atoms_move_out_from_slab_middle_A": {"O": -0.06}}, "structure": {"cell": {"a": 7.943, "b": 13.651, "c": 10.61, "beta": 114.41}, "sites": [["Sn", "4e", 0.059, 0.1501, 0.1083], ["Sn", "4e", 0.1931, 0.0982, 0.7984], ["Sn", "4e", 0.2601, 0.6476, 0.041], ["Sn", "4e", 0.4036, 0.6019, 0.7297], ["W", "4e", 0.2243, 0.168, 0.4626], ["W", "4e", 0.4317, 0.6736, 0.3954], ["O", "4e", 0.0161, 0.2157, 0.4862], ["O", "4e", 0.1479, 0.0587, 0.3755], ["O", "4e", 0.1756, 0.2372, 0.2921], ["O", "4e", 0.2212, 0.7193, 0.4167], ["O", "4e", 0.3082, 0.1134, 0.6507], ["O", "4e", 0.3119, 0.1809, 0.0617], ["O", "4e", 0.3516, 0.5633, 0.3046], ["O", "4e", 0.3741, 0.7419, 0.2206], ["O", "4e", 0.4825, 0.119, 0.9201], ["O", "4e", 0.4856, 0.1773, 0.5161]], "relaxed_in": "r²SCAN+rVV10", "starting_structure": "a calculated one from the Materials Project", "slab": {"atoms": 192, "thickness_A": 21.7, "surface_cell": {"a": 10.61, "b": 13.65, "gamma": 90.0}}}, "ground_state": {"method": "r²SCAN+rVV10", "program": "dft", "energy_above_hull_meV_per_atom": 29, "magnetic_order": "none"}, "run_times": {"this_property": ["The learned potential PET-OMat, first guess at the structure, which DFT may not use (64 atoms): 24 s on 4 vCPUs (AMD EPYC).", "The learned potential PET-OMat, screening and relaxations of candidate slabs, 4 runs: from 7.0 min (at most 128 atoms, 1 face) to 20 min (at most 200 atoms, 6 faces) on 16 vCPUs (AMD EPYC), summing to 50 min.", "r²SCAN+rVV10 relaxation in a fixed cell, 6 runs (cell with vacuum): from 38 s (64 atoms, 6 k-points, 6 steps) to 3.0 min (128 atoms, 4 k-points, 10 steps) on 16 vCPUs (AMD EPYC), summing to 12 min.", "r²SCAN+rVV10 single point, 12 runs: from 14 s (64 atoms, 4 k-points, cell with vacuum) to 2.2 min (192 atoms, 4 k-points, cell with vacuum) on 16 vCPUs (AMD EPYC), summing to 9.9 min.", "r²SCAN+rVV10 single point with band energies, 5 runs: from 15 s (64 atoms, 8 k-points, bands at 1 k-point) to 5.3 min (192 atoms, 4 k-points, bands at 14 k-points, cell with vacuum) on 16 vCPUs, summing to 11 min.", "HSE06 single point with band energies (64 atoms, 6 k-points, bands at 4 k-points): 86 s on 32 vCPUs (AMD EPYC).", "HSE06 single point, 3 runs (cell with vacuum): from 69 s (64 atoms, 4 k-points) to 4.2 min (128 atoms, 2 k-points) on 16 vCPUs (AMD EPYC), summing to 8.8 min.", "Together these used 25 vCPU-hours.", "These runs were for 3 cuts of its faces together."]}}